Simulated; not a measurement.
{"formula": "Li7O2Br3", "space_group": "I4/mmm", "property": "electronic permittivity and Born charges", "method": {"name": "HSE06 perturbation theory, with the ions held, on the structure from r²SCAN", "program": "dft", "known_error": "In our tests of HSE06 on 19 crystals without moments, the electronic permittivity was typically 2% from the measured one, and at worst 35% too low."}, "notes": ["The indices and the reflectance, at normal incidence, hold well below the gap and above the vibrations, and the polarisability is by Clausius and Mossotti's relation. A single permittivity is a mean over directions, and the single index and the reflectance follow from the mean electronic permittivity. The principal indices are listed lowest first, and the birefringence is their spread.", "Tensors have x along a and y in the plane of a and b, and a Born tensor is that of the atom at its site's listed position, with a row for each direction of the field. An element's sites are numbered in the structure's order.", "The structure's stability wasn't tested in HSE06.", "The remaining notes are on the crystal's structure and ground state.", "The gap in r²SCAN is typically 20 to 30% too narrow, by our tests."], "values": {"electronic_permittivity": 3.26, "refractive_index": 1.81, "principal_refractive_indices": [1.805, 1.806, 1.806], "birefringence": 0.001, "reflectance_below_the_gap": 0.082, "electronic_polarisability_Å3_per_formula_unit": 17.1, "electronic_permittivity_tensor": [[3.26, 0, 0], [0, 3.26, 0], [0, 0, 3.26]], "born_charges_e": [{"site": "Li1", "mean": 1.13, "tensor": [[1.21, 0, 0], [0, 1.21, 0], [0, 0, 0.98]]}, {"site": "Li2", "mean": 1.19, "tensor": [[1.23, 0, 0], [0, 1.23, 0], [0, 0, 1.09]]}, {"site": "Li3", "mean": 1.13, "tensor": [[1.19, 0, 0], [0, 0.99, 0], [0, 0, 1.2]]}, {"site": "O", "mean": -2.16, "tensor": [[-2.16, 0, 0], [0, -2.16, 0], [0, 0, -2.17]]}, {"site": "Br1", "mean": -1.21, "tensor": [[-1.21, 0, 0], [0, -1.21, 0], [0, 0, -1.2]]}, {"site": "Br2", "mean": -1.25, "tensor": [[-1.26, 0, 0], [0, -1.26, 0], [0, 0, -1.22]]}]}, "structure": {"cell": {"a": 3.931, "c": 21.619}, "sites": [["Li", "2a", 0, 0, 0], ["Li", "4e", 0, 0, 0.1785], ["Li", "8g", 0, 0.5, 0.0923], ["O", "4e", 0, 0, 0.0912], ["Br", "2b", 0, 0, 0.5], ["Br", "4e", 0, 0, 0.3119]], "relaxed_in": "r²SCAN", "starting_structure": "a calculated one from the Materials Project"}, "ground_state": {"method": "r²SCAN", "program": "dft", "energy_above_hull_meV_per_atom": 23, "magnetic_order": "none"}, "run_times": {"this_property": ["HSE06 single point (12 atoms, 25 k-points): 7 s on 16 vCPUs (AMD EPYC).", "HSE06 DFPT permittivity and Born charges with their ground state (12 atoms, 25 k-points, 36-point k-mesh for the field's response in a reduced basis, 160-point k-mesh for the sum of the electric susceptibility, 3×3×3 k-mesh for the exact exchange in that response): 8.6 min on 32 vCPUs (AMD EPYC).", "Together these used 4.6 vCPU-hours."]}}